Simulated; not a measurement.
{"formula": "K4TlPu3Se8", "space_group": "R-3m", "property": "Bader charges", "method": {"name": "r²SCAN+rVV10, with Bader's analysis of the density", "program": "our DFT code", "known_error": "In our tests on over 100 crystals, our DFT code's and VASP's mean charges of an element differed by 0.01 e in the median, and by about 0.3 e at most, in perchlorates, where our DFT code's match a calculation with all the electrons."}, "notes": ["Sites are numbered by element in the order of the structure's list, and are given only where an element's atoms differ by 0.05 e or more.", "A Bader charge is not an oxidation state: in a salt it's usually smaller, and in an alloy it also counts how the atoms share the space.", "Our own script averages the atoms' charges, and gives any maximum of the density on a bond between two like atoms of a non-metal or metalloid to those atoms.", "Electrons between the atoms, as in an electride, count as an atom's unless the density has a maximum there.", "The values leave out spin–orbit coupling.", "The remaining notes are on the crystal's structure and ground state.", "A partly filled 5f shell has several states in r²SCAN, and a calculation can end in one that is up to 0.1 eV per atom above the lowest, with another gap and another ranking of the magnetic orders.", "r²SCAN puts the filled 5f levels of plutonium too high and the empty ones too low, which can close a gap, and then makes its magnetic order unreliable.", "r²SCAN+rVV10 can give a metal moments that are too large, or that the real one lacks, and can choose the wrong order."], "caution": "The crystal's structure or ground state is in some doubt; see the notes after the results.", "structure": {"cell": {"a": 8.572, "c": 22.571}, "sites": [["K", "3a", 0, 0, 0], ["K", "9e", 0.5, 0, 0], ["Tl", "3b", 0, 0, 0.5], ["Pu", "9d", 0.5, 0, 0.5], ["Se", "6c", 0, 0, 0.2357], ["Se", "18h", 0.1595, 0.8405, 0.0965]], "relaxed_in": "r²SCAN+rVV10", "starting_structure": "a calculated one from the Alexandria database"}, "values": {"mean_charges_e": {"K": 0.8, "Tl": 0.66, "Pu": 1.79, "Se": -1.15}, "charges_of_unlike_sites_e": {"Se1": -1.23, "Se2": -1.13}, "mean_basin_volumes_Å3": {"K": 21.6, "Tl": 25.6, "Pu": 21.3, "Se": 37.8}}, "ground_state": {"method": "r²SCAN+rVV10", "program": "our DFT code", "energy_above_hull_meV_per_atom": 28, "magnetic_order": "ferromagnetic", "kind_of_order_is_decided_in_this_method": false}, "notes_on_the_results": {"notes": ["The remaining notes are on the crystal's structure and ground state.", "The ground state's moments on plutonium are the spins alone, without the orbital moments that spin–orbit coupling brings. The real moments on plutonium, and their order, may be quite different, or they may vanish.", "The magnetic order is undecided, since the lowest states are too close to rank with confidence."]}, "run_times": {"this_property": ["Our DFT code, r²SCAN+rVV10 single point with Bader charges (16 atoms, 8×8×8 k-mesh, spin-polarised): 7.3 min on 16 vCPUs (Intel Xeon)."]}}